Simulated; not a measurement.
{"material": "Pt(111) on Si₃N₄(10−10) (α-silicon nitride structure)", "family": "metal films on covalent crystals", "design": {"metal": "Pt(111)", "substrate": "alpha-Si3N4(10-10)"}, "interface": "Pt(111) on Si₃N₄(10−10) (α-silicon nitride structure)", "metal_structure": "fcc", "model": "A clean film on a clean face, at 0 K. It is strained to a common cell with at least six of its atoms to a layer, and never to a smaller one or a multiple of that, even where the two lattices match, so it usually meets the face at many different sites. The work of adhesion is the work to part them, or twice the metal's surface energy if that is less. The contact angle follows from it by the Young–Dupré equation.", "method": "r²SCAN+rVV10 with PAW, in the DFT code. The learned potential PET-MAD searched for the face's reconstruction and the film's placing, and DFT relaxed the lowest that it found, with the ceramic's lower half held and the film's outer layers rigid. There is no dipole correction. The search had left different reconstructions on the slab's top and its underside, and the film was laid on each. The first is the top's, and the second is the underside's, copied to the top. The work is counted from the more stable interface, which is the first, to the lower of the two bare slabs and of the two free films. The structures, the distances and the work before the sides relax are that interface's. The ceramic's surface energy is that of a slab with the lower of those two reconstructions on both sides, by r²SCAN+rVV10, with its own PAW datasets and a smooth cutoff centred on 510 eV. Each material's crystal, the ceramic's surface energy and the metal's were calculated once beforehand, and aren't among this design's timed runs. The crystals are from the DFT code, and a surface energy whose method isn't given above is from the DFT code.", "check_against_measurements": {"summary": "This method failed its check. The work of adhesion was compared with published wetting, mostly read at second hand. Nearly all is of liquid drops, whose works were divided by 0.78, the median ratio of the liquids' measured tensions to the calculated surface energies. On 27 pairs, changes were 0.65 J/m² off, where 0.45 was allowed and predicting none gives 0.61, and the values were 0.7 J/m² too high on average, perhaps because the measured faces were oxidised. Changes of metal on one crystal were 0.44 off, against 0.70, and changes of crystal 0.92, against 0.36. The angle was not scored, and the height and the barrier are unchecked. Only six of the listed crystals were compared, and no film of Sb, Bi or a compound.", "properties": {}}, "caution": "Some of these results are doubtful; see the notes after them.", "work_of_adhesion_J_per_m2": 2.09, "work_to_part_J_per_m2": 2.09, "work_to_part_before_sides_relax_J_per_m2": 3.63, "work_to_part_by_PET_MAD_J_per_m2": null, "given_back_as_sides_relax_J_per_m2": null, "contact_angle_degrees": 90, "metal_surface_energy_J_per_m2": 2.1, "ceramic_surface_energy_mean_of_both_faces_J_per_m2": 2.9, "first_layer_above_highest_ceramic_atom_angstrom": 1.94, "first_layer_to_nearest_ceramic_atom": {"Pt–Si": {"least_angstrom": 2.26, "mean_angstrom": 2.83, "film_atoms": 20, "film_atoms_near_the_least": 7, "near_means_within_angstrom": 0.35}, "Pt–N": {"least_angstrom": 1.99, "mean_angstrom": 2.84, "film_atoms": 20, "film_atoms_near_the_least": 6, "near_means_within_angstrom": 0.35}}, "in_the_top_angstrom_of_a_cell_of_the_bare_face": "5 N and 3 Si, for the reconstruction under the film", "area_angstrom2": 130.4, "film_principal_strains": [0.0017, -0.0246], "angle_as_laid_between_film_shortest_in_plane_bond_and_face_shortest_repeat_degrees": 24.7, "k_mesh": [3, 2, 1], "electron_barrier_with_HSE06_edges_eV": 4.7, "ceramic_HSE06_gap_on_its_mesh_eV": 6.14, "barrier_range_over_the_middle_atoms_eV": 0.58, "barrier_definition": "The bulk's HSE06 conduction edge, lined up on the electrostatic potential at the slab's middle atoms, less the slab's r²SCAN+rVV10 Fermi level. The range is the span of those atoms' line-ups. That span is between single sites of a thin, relaxed slab, and isn't the mean's error. In 173 test designs the innermost atoms alone moved the mean by at most about 0.25 eV.", "crystals": ["Si₃N₄ is indexed in P31c, with a = 7.742 Å, c = 5.614 Å, as DFT relaxed it. It started from the Materials Project's entry mp-2245, which PET-MAD relaxed first."], "structure_relaxed_by_PET_MAD": {"cell_angstrom": [[-7.742, 5.614, 0.0], [-7.742, -11.228, 0.0], [0.0, 0.0, 32.102]], "elements": ["Si", "Si", "Si", "Si", "Si", "Si", "N", "N", "N", "N", "N", "N", "N", "N", "N", "N", "N", "N", "N", "N", "N", "Si", "Si", "Si", "Si", "Si", "Si", "Si", "Si", "Si", "Si", "Si", "Si", "N", "N", "N", "N", "N", "N", "N", "N", "N", "N", "N", "N", "N", "N", "N", "N", "N", "N", "Si", "Si", "Si", "Si", "Si", "Si", "Si", "Si", "Si", "Si", "Si", "Si", "N", "N", "N", "N", "N", "N", "N", "N", "N", "N", "N", "N", "N", "N", "N", "Si", "Si", "Si", "Si", "Si", "Si", "Si", "Si", "Si", "Si", "Si", "Si", "N", "N", "N", "N", "N", "N", "N", "N", "N", "N", "N", "N", "N", "N", "N", "Si", "Si", "Si", "Si", "Si", "Si", "Si", "Si", "Si", "Si", "Si", "Si", "N", "N", "N", "N", "N", "N", "N", "N", "N", "N", "N", "N", "N", "N", "N", "N", "N", "N", "Si", "Si", "Si", "Si", "Si", "Si", "Si", "Si", "Si", "Si", "Si", "Si", "N", "N", "N", "N", "N", "N", "N", "N", "N", "N", "N", "N", "N", "N", "N", "Si", "Si", "Si", "Si", "Si", "Si", "Pt", "Pt", "Pt", "Pt", "Pt", "Pt", "Pt", "Pt", "Pt", "Pt", "Pt", "Pt", "Pt", "Pt", "Pt", "Pt", "Pt", "Pt", "Pt", "Pt", "Pt", "Pt", "Pt", "Pt", "Pt", "Pt", "Pt", "Pt", "Pt", "Pt", "Pt", "Pt", "Pt", "Pt", "Pt", "Pt", "Pt", "Pt", "Pt", "Pt", "Pt", "Pt", "Pt", "Pt", "Pt", "Pt", "Pt", "Pt", "Pt", "Pt", "Pt", "Pt", "Pt", "Pt", "Pt", "Pt", "Pt", "Pt", "Pt", "Pt", "Pt", "Pt", "Pt", "Pt", "Pt", "Pt", "Pt", "Pt", "Pt", "Pt", "Pt", "Pt", "Pt", "Pt", "Pt", "Pt", "Pt", "Pt", "Pt", "Pt"], "positions_angstrom": [[-10.139, -2.974, 6.534], [-10.139, -8.589, 6.534], [-2.397, -2.974, 6.534], [-12.058, -1.124, 6.71], [-12.058, -6.738, 6.71], [-4.316, -1.124, 6.71], [-6.486, -8.555, 5.5], [-6.486, 2.674, 5.5], [-6.486, -2.94, 5.5], [-5.366, -5.536, 5.989], [-13.108, -5.536, 5.989], [-5.366, 0.078, 5.989], [-11.666, -2.646, 5.928], [-11.666, -8.261, 5.928], [-3.924, -2.646, 5.928], [-9.051, -4.205, 6.053], [-9.051, -9.82, 6.053], [-9.051, 1.409, 6.053], [-9.053, -1.675, 6.152], [-9.053, -7.289, 6.152], [-1.311, -1.674, 6.152], [-7.848, -2.92, 6.346], [-7.848, -8.535, 6.346], [-7.848, 2.694, 6.346], [-9.157, -0.114, 6.854], [-9.157, -5.728, 6.854], [-1.415, -0.114, 6.854], [-6.213, -5.592, 7.577], [-13.955, -5.592, 7.577], [-6.213, 0.022, 7.577], [-5.227, -3.794, 6.013], [-12.969, -3.794, 6.013], [-5.227, 1.82, 6.013], [-10.782, -0.17, 7.486], [-10.782, -5.784, 7.486], [-3.04, -0.17, 7.486], [-5.354, -6.969, 8.086], [-13.096, -6.969, 8.086], [-5.354, -1.355, 8.086], [-7.843, -0.031, 8.052], [-7.843, -5.645, 8.052], [-0.1, -0.031, 8.052], [-7.652, -2.879, 8.14], [-7.652, -8.493, 8.14], [-7.652, 2.735, 8.14], [-13.016, -4.124, 8.033], [-5.274, 1.491, 8.033], [-5.274, -4.123, 8.033], [-10.386, -3.182, 8.268], [-10.386, -8.797, 8.268], [-2.644, -3.182, 8.268], [-11.368, -4.554, 8.594], [-3.626, 1.061, 8.594], [-3.626, -4.553, 8.594], [-6.079, -8.352, 8.725], [-6.079, 2.876, 8.725], [-6.079, -2.738, 8.725], [-8.972, -2.937, 9.21], [-8.972, -8.552, 9.21], [-8.972, 2.677, 9.21], [-8.079, -0.091, 9.775], [-8.079, -5.706, 9.775], [-0.337, -0.091, 9.775], [-8.936, -4.313, 10.279], [-8.936, -9.927, 10.279], [-8.936, 1.302, 10.279], [-8.95, -1.525, 10.213], [-8.95, -7.139, 10.213], [-1.208, -1.525, 10.213], [-11.614, -4.813, 10.279], [-3.872, 0.802, 10.279], [-3.872, -4.813, 10.279], [-6.017, -8.585, 10.432], [-6.017, 2.644, 10.432], [-6.017, -2.971, 10.432], [-6.566, -5.803, 10.652], [-14.308, -5.803, 10.652], [-6.566, -0.189, 10.652], [-13.184, -4.514, 10.974], [-5.442, 1.1, 10.974], [-5.442, -4.514, 10.974], [-10.264, -4.514, 11.358], [-2.522, 1.1, 11.358], [-10.264, 1.1, 11.358], [-6.393, -7.321, 11.523], [-6.393, 3.907, 11.523], [-6.393, -1.707, 11.523], [-9.335, -1.729, 11.898], [-9.324, -7.351, 11.899], [-1.588, -1.733, 11.899], [-10.482, -2.997, 12.203], [-10.467, -8.616, 12.203], [-2.734, -3.0, 12.205], [-9.954, -0.194, 12.453], [-9.942, -5.82, 12.447], [-2.201, -0.201, 12.45], [-7.758, -2.042, 12.533], [-7.749, -7.657, 12.549], [-7.755, 3.567, 12.54], [-12.816, -4.301, 12.649], [-5.062, 1.318, 12.652], [-5.066, -4.3, 12.661], [-5.117, -7.105, 12.675], [-12.849, -7.121, 12.681], [-5.117, -1.504, 12.682], [-11.956, -2.874, 13.146], [-4.177, 2.736, 13.17], [-4.191, -2.874, 13.171], [-5.194, -5.688, 13.662], [-12.924, -5.693, 13.649], [-5.191, -0.072, 13.644], [-10.009, -0.048, 14.174], [-9.992, -5.699, 14.171], [-2.255, -0.067, 14.174], [-7.561, -7.333, 14.245], [-7.564, 3.903, 14.229], [-7.563, -1.703, 14.217], [-6.751, -5.787, 14.394], [-14.493, -5.782, 14.35], [-6.762, -0.157, 14.358], [-9.208, -1.476, 14.734], [-9.194, -7.114, 14.782], [-1.458, -1.49, 14.774], [-11.611, -0.062, 14.774], [-11.595, -5.66, 14.742], [-3.866, -0.059, 14.736], [-11.701, -2.831, 14.872], [-3.895, 2.764, 14.907], [-3.925, -2.838, 14.911], [-9.206, -4.269, 14.71], [-9.193, -9.891, 14.744], [-9.22, 1.358, 14.759], [-6.779, -8.602, 15.135], [-6.779, 2.633, 15.108], [-6.785, -2.973, 15.097], [-7.556, -10.15, 15.221], [-7.575, 1.099, 15.218], [-7.573, -4.511, 15.223], [-10.035, -2.864, 15.35], [-9.98, -8.5, 15.509], [-2.271, -2.855, 15.494], [-13.044, -2.848, 16.054], [-5.284, 2.771, 16.005], [-5.31, -2.833, 16.021], [-11.928, -0.065, 16.461], [-11.846, -5.696, 16.44], [-4.155, -0.074, 16.425], [-12.893, -4.368, 16.892], [-5.192, 1.255, 16.841], [-5.209, -4.358, 16.854], [-5.346, -6.909, 16.912], [-13.032, -6.919, 16.791], [-5.344, -1.297, 16.835], [-7.798, -5.098, 16.83], [-7.72, -10.857, 16.802], [-7.785, 0.427, 16.805], [-9.836, -3.098, 17.023], [-9.658, -8.873, 17.154], [-9.769, 2.453, 17.174], [-10.587, -0.182, 17.569], [-10.455, -5.876, 17.394], [-2.794, -0.282, 17.394], [-9.282, -4.636, 17.574], [-1.459, 0.755, 17.559], [-9.212, 0.907, 17.628], [-13.984, -5.62, 17.543], [-6.292, 0.046, 17.53], [-6.352, -5.531, 17.611], [-18.472, -0.743, 19.414], [-14.559, -3.612, 19.722], [-13.437, -6.149, 19.703], [-19.982, -3.075, 19.685], [-17.32, -3.128, 19.296], [-16.113, -5.86, 19.645], [-14.922, -8.4, 19.747], [-21.474, -5.385, 19.757], [-18.776, -5.658, 19.446], [-17.634, -8.179, 19.238], [-16.384, -10.694, 19.808], [-23.031, -7.62, 19.734], [-20.303, -7.908, 19.687], [-19.04, -10.569, 19.58], [-17.908, -13.164, 18.643], [-16.831, 1.431, 19.799], [-21.798, -10.154, 19.724], [-12.922, -1.483, 19.655], [-11.817, -3.894, 19.765], [-15.625, -1.113, 19.608], [-18.19, 0.665, 22.057], [-14.327, -2.116, 22.046], [-13.163, -4.627, 22.073], [-19.706, -1.539, 21.931], [-17.051, -1.903, 21.875], [-15.902, -4.38, 22.021], [-14.719, -6.884, 22.078], [-21.261, -3.791, 22.059], [-18.557, -4.119, 21.886], [-17.433, -6.673, 21.919], [-16.265, -9.133, 22.067], [-22.822, -6.069, 22.096], [-20.079, -6.328, 22.005], [-18.933, -8.899, 21.862], [-17.792, -11.427, 22.021], [-24.392, -8.291, 22.057], [-21.65, -8.592, 22.037], [-20.476, -11.11, 22.02], [-11.587, -2.377, 21.987], [-15.49, 0.373, 22.058], [-10.274, -3.369, 24.335], [-14.145, -0.562, 24.335], [-12.984, -3.088, 24.335], [-11.822, -5.614, 24.335], [-16.855, -0.281, 24.335], [-15.693, -2.807, 24.335], [-14.532, -5.334, 24.335], [-13.371, -7.86, 24.335], [-18.403, -2.526, 24.335], [-17.242, -5.053, 24.335], [-16.08, -7.579, 24.335], [-14.919, -10.106, 24.335], [-19.952, -4.772, 24.335], [-18.79, -7.299, 24.335], [-17.629, -9.825, 24.335], [-16.468, -12.352, 24.335], [-21.5, -7.018, 24.335], [-20.339, -9.544, 24.335], [-19.177, -12.071, 24.335], [-23.048, -9.264, 24.335], [-18.274, -0.936, 26.602], [-14.403, -3.743, 26.602], [-13.242, -6.269, 26.602], [-19.822, -3.182, 26.602], [-17.113, -3.462, 26.602], [-15.951, -5.989, 26.602], [-14.79, -8.515, 26.602], [-21.371, -5.427, 26.602], [-18.661, -5.708, 26.602], [-17.5, -8.234, 26.602], [-16.338, -10.761, 26.602], [-22.919, -7.673, 26.602], [-20.21, -7.954, 26.602], [-19.048, -10.48, 26.602], [-17.887, -13.006, 26.602], [-16.726, 1.31, 26.602], [-21.758, -10.199, 26.602], [-12.854, -1.497, 26.602], [-11.693, -4.024, 26.602], [-15.564, -1.217, 26.602]]}, "structure_relaxed_by_DFT": {"cell_angstrom": [[-7.742, 5.614, 0.0], [-7.742, -11.228, 0.0], [0.0, 0.0, 32.102]], "elements": ["Si", "Si", "Si", "Si", "Si", "Si", "N", "N", "N", "N", "N", "N", "N", "N", "N", "N", "N", "N", "N", "N", "N", "Si", "Si", "Si", "Si", "Si", "Si", "Si", "Si", "Si", "Si", "Si", "Si", "N", "N", "N", "N", "N", "N", "N", "N", "N", "N", "N", "N", "N", "N", "N", "N", "N", "N", "Si", "Si", "Si", "Si", "Si", "Si", "Si", "Si", "Si", "Si", "Si", "Si", "N", "N", "N", "N", "N", "N", "N", "N", "N", "N", "N", "N", "N", "N", "N", "Si", "Si", "Si", "Si", "Si", "Si", "Si", "Si", "Si", "Si", "Si", "Si", "N", "N", "N", "N", "N", "N", "N", "N", "N", "N", "N", "N", "N", "N", "N", "Si", "Si", "Si", "Si", "Si", "Si", "Si", "Si", "Si", "Si", "Si", "Si", "N", "N", "N", "N", "N", "N", "N", "N", "N", "N", "N", "N", "N", "N", "N", "N", "N", "N", "Si", "Si", "Si", "Si", "Si", "Si", "Si", "Si", "Si", "Si", "Si", "Si", "N", "N", "N", "N", "N", "N", "N", "N", "N", "N", "N", "N", "N", "N", "N", "Si", "Si", "Si", "Si", "Si", "Si", "Pt", "Pt", "Pt", "Pt", "Pt", "Pt", "Pt", "Pt", "Pt", "Pt", "Pt", "Pt", "Pt", "Pt", "Pt", "Pt", "Pt", "Pt", "Pt", "Pt", "Pt", "Pt", "Pt", "Pt", "Pt", "Pt", "Pt", "Pt", "Pt", "Pt", "Pt", "Pt", "Pt", "Pt", "Pt", "Pt", "Pt", "Pt", "Pt", "Pt", "Pt", "Pt", "Pt", "Pt", "Pt", "Pt", "Pt", "Pt", "Pt", "Pt", "Pt", "Pt", "Pt", "Pt", "Pt", "Pt", "Pt", "Pt", "Pt", "Pt", "Pt", "Pt", "Pt", "Pt", "Pt", "Pt", "Pt", "Pt", "Pt", "Pt", "Pt", "Pt", "Pt", "Pt", "Pt", "Pt", "Pt", "Pt", "Pt", "Pt"], "positions_angstrom": [[-10.139, -2.974, 6.534], [-10.139, -8.589, 6.534], [-2.397, -2.974, 6.534], [-12.058, -1.124, 6.71], [-12.058, -6.738, 6.71], [-4.316, -1.124, 6.71], [-6.486, -8.555, 5.5], [-6.486, 2.674, 5.5], [-6.486, -2.94, 5.5], [-5.366, -5.536, 5.989], [-13.108, -5.536, 5.989], [-5.366, 0.078, 5.989], [-11.666, -2.646, 5.928], [-11.666, -8.261, 5.928], [-3.924, -2.646, 5.928], [-9.051, -4.205, 6.053], [-9.051, -9.82, 6.053], [-9.051, 1.409, 6.053], [-9.053, -1.675, 6.152], [-9.053, -7.289, 6.152], [-1.311, -1.674, 6.152], [-7.848, -2.92, 6.346], [-7.848, -8.535, 6.346], [-7.848, 2.694, 6.346], [-9.157, -0.114, 6.854], [-9.157, -5.728, 6.854], [-1.415, -0.114, 6.854], [-6.213, -5.592, 7.577], [-13.955, -5.592, 7.577], [-6.213, 0.022, 7.577], [-5.227, -3.794, 6.013], [-12.969, -3.794, 6.013], [-5.227, 1.82, 6.013], [-10.782, -0.17, 7.486], [-10.782, -5.784, 7.486], [-3.04, -0.17, 7.486], [-5.354, -6.969, 8.086], [-13.096, -6.969, 8.086], [-5.354, -1.355, 8.086], [-7.843, -0.031, 8.052], [-7.843, -5.645, 8.052], [-0.1, -0.031, 8.052], [-7.652, -2.879, 8.14], [-7.652, -8.493, 8.14], [-7.652, 2.735, 8.14], [-13.016, -4.124, 8.033], [-5.274, 1.491, 8.033], [-5.274, -4.123, 8.033], [-10.386, -3.182, 8.268], [-10.386, -8.797, 8.268], [-2.644, -3.182, 8.268], [-11.368, -4.554, 8.594], [-3.626, 1.061, 8.594], [-3.626, -4.553, 8.594], [-6.079, -8.352, 8.725], [-6.079, 2.876, 8.725], [-6.079, -2.738, 8.725], [-8.972, -2.937, 9.21], [-8.972, -8.552, 9.21], [-8.972, 2.677, 9.21], [-8.079, -0.091, 9.775], [-8.079, -5.706, 9.775], [-0.337, -0.091, 9.775], [-8.936, -4.313, 10.279], [-8.936, -9.927, 10.279], [-8.936, 1.302, 10.279], [-8.95, -1.525, 10.213], [-8.95, -7.139, 10.213], [-1.208, -1.525, 10.213], [-11.614, -4.813, 10.279], [-3.872, 0.802, 10.279], [-3.872, -4.813, 10.279], [-6.017, -8.585, 10.432], [-6.017, 2.644, 10.432], [-6.017, -2.971, 10.432], [-6.566, -5.803, 10.652], [-14.308, -5.803, 10.652], [-6.566, -0.189, 10.652], [-13.184, -4.514, 10.974], [-5.442, 1.1, 10.974], [-5.442, -4.514, 10.974], [-10.264, -4.514, 11.358], [-2.522, 1.1, 11.358], [-10.264, 1.1, 11.358], [-6.393, -7.321, 11.523], [-6.393, 3.907, 11.523], [-6.393, -1.707, 11.523], [-9.336, -1.729, 11.894], [-9.323, -7.353, 11.894], [-1.587, -1.734, 11.895], [-10.479, -2.999, 12.208], [-10.463, -8.618, 12.207], [-2.731, -3.001, 12.21], [-9.958, -0.196, 12.455], [-9.946, -5.824, 12.448], [-2.204, -0.203, 12.452], [-7.759, -2.036, 12.534], [-7.748, -7.652, 12.552], [-7.755, 3.573, 12.542], [-12.817, -4.304, 12.652], [-5.06, 1.314, 12.656], [-5.067, -4.303, 12.663], [-5.115, -7.109, 12.676], [-12.849, -7.126, 12.685], [-5.118, -1.508, 12.687], [-11.956, -2.878, 13.138], [-4.175, 2.733, 13.163], [-4.19, -2.878, 13.165], [-5.191, -5.693, 13.653], [-12.921, -5.698, 13.645], [-5.187, -0.076, 13.642], [-10.006, -0.052, 14.172], [-9.989, -5.706, 14.166], [-2.25, -0.071, 14.171], [-7.557, -7.334, 14.242], [-7.56, 3.903, 14.225], [-7.559, -1.7, 14.212], [-6.743, -5.791, 14.396], [-14.487, -5.783, 14.353], [-6.755, -0.158, 14.362], [-9.203, -1.474, 14.737], [-9.188, -7.114, 14.789], [-1.453, -1.489, 14.775], [-11.611, -0.071, 14.771], [-11.593, -5.663, 14.742], [-3.861, -0.067, 14.739], [-11.699, -2.834, 14.874], [-3.892, 2.762, 14.905], [-3.925, -2.842, 14.913], [-9.202, -4.272, 14.697], [-9.191, -9.891, 14.744], [-9.222, 1.358, 14.761], [-6.774, -8.601, 15.145], [-6.777, 2.633, 15.112], [-6.783, -2.97, 15.1], [-7.554, -10.147, 15.207], [-7.574, 1.101, 15.202], [-7.567, -4.509, 15.201], [-10.026, -2.866, 15.331], [-9.974, -8.499, 15.506], [-2.266, -2.849, 15.489], [-13.035, -2.86, 16.05], [-5.279, 2.762, 15.997], [-5.308, -2.844, 16.018], [-11.928, -0.066, 16.45], [-11.836, -5.713, 16.437], [-4.138, -0.088, 16.424], [-12.883, -4.379, 16.894], [-5.186, 1.24, 16.828], [-5.219, -4.374, 16.842], [-5.335, -6.921, 16.936], [-13.032, -6.927, 16.793], [-5.334, -1.31, 16.854], [-7.796, -5.096, 16.808], [-7.716, -10.855, 16.789], [-7.784, 0.426, 16.792], [-9.83, -3.111, 17.007], [-9.657, -8.893, 17.157], [-9.753, 2.463, 17.176], [-10.582, -0.173, 17.555], [-10.45, -5.896, 17.392], [-2.791, -0.288, 17.407], [-9.281, -4.658, 17.543], [-1.452, 0.737, 17.56], [-9.206, 0.911, 17.611], [-13.991, -5.625, 17.531], [-6.296, 0.039, 17.503], [-6.37, -5.549, 17.604], [-18.406, -0.761, 19.417], [-14.524, -3.626, 19.668], [-13.392, -6.161, 19.681], [-19.962, -3.083, 19.637], [-17.275, -3.158, 19.291], [-16.085, -5.875, 19.641], [-14.889, -8.412, 19.71], [-21.462, -5.368, 19.727], [-18.752, -5.676, 19.459], [-17.612, -8.2, 19.24], [-16.376, -10.703, 19.796], [-23.007, -7.616, 19.704], [-20.299, -7.903, 19.618], [-19.029, -10.597, 19.535], [-17.87, -13.157, 18.585], [-16.799, 1.435, 19.767], [-21.781, -10.124, 19.701], [-12.908, -1.494, 19.598], [-11.782, -3.903, 19.694], [-15.586, -1.108, 19.552], [-18.212, 0.675, 21.976], [-14.336, -2.087, 21.968], [-13.175, -4.602, 21.987], [-19.733, -1.532, 21.888], [-17.064, -1.87, 21.805], [-15.911, -4.343, 21.945], [-14.737, -6.858, 22.0], [-21.279, -3.773, 21.992], [-18.57, -4.101, 21.827], [-17.444, -6.66, 21.869], [-16.28, -9.115, 21.989], [-22.831, -6.055, 22.024], [-20.092, -6.324, 21.934], [-18.941, -8.896, 21.77], [-17.812, -11.43, 21.949], [-24.409, -8.274, 21.982], [-21.655, -8.573, 21.98], [-20.49, -11.099, 21.939], [-11.602, -2.371, 21.907], [-15.503, 0.394, 21.982], [-10.308, -3.346, 24.242], [-14.179, -0.539, 24.242], [-13.018, -3.065, 24.242], [-11.857, -5.592, 24.242], [-16.889, -0.258, 24.242], [-15.728, -2.784, 24.242], [-14.566, -5.311, 24.242], [-13.405, -7.837, 24.242], [-18.438, -2.504, 24.242], [-17.276, -5.03, 24.242], [-16.115, -7.557, 24.242], [-14.954, -10.083, 24.242], [-19.986, -4.749, 24.242], [-18.825, -7.276, 24.242], [-17.663, -9.802, 24.242], [-16.502, -12.329, 24.242], [-21.534, -6.995, 24.242], [-20.373, -9.522, 24.242], [-19.212, -12.048, 24.242], [-23.083, -9.241, 24.242], [-18.308, -0.913, 26.508], [-14.437, -3.72, 26.508], [-13.276, -6.247, 26.508], [-19.857, -3.159, 26.508], [-17.147, -3.44, 26.508], [-15.986, -5.966, 26.508], [-14.824, -8.492, 26.508], [-21.405, -5.404, 26.508], [-18.696, -5.685, 26.508], [-17.534, -8.212, 26.508], [-16.373, -10.738, 26.508], [-22.954, -7.65, 26.508], [-20.244, -7.931, 26.508], [-19.083, -10.457, 26.508], [-17.921, -12.984, 26.508], [-16.76, 1.333, 26.508], [-21.792, -10.177, 26.508], [-12.889, -1.474, 26.508], [-11.728, -4.001, 26.508], [-15.599, -1.194, 26.508]]}, "notes_on_the_results": {"warnings": ["The first layer has been pulled out of shape. For 1 of its 20 Pt, the nearest atom of the film's other layers is 3.66 Å away, against 2.75 Å as it was laid. Parting the film just behind that layer wasn't calculated.", "The film lies on a reconstruction that, when bare, is 0.28 J/m² above the other. The work to part assumes that the face has time to rebuild as it's bared, and would be 2.37 J/m² if it hadn't. A film that is laid cold may stay on the lower reconstruction, where it takes 1.29 J/m² to part.", "The face's reconstructions come from short searches, so the film or the bare face may prefer yet another."], "why_null": "work_to_part_by_PET_MAD_J_per_m2 and given_back_as_sides_relax_J_per_m2 weren't calculated for the slabs that give the work to part."}, "run_times": ["search of a film's placings with PET-MAD (248 atoms): 200 s on 16 vCPUs (Intel Xeon).", "r²SCAN+rVV10 relaxation of a slab, 5 runs (80 to 248 atoms): 85 to 1,428 s each on 16 vCPUs (AMD EPYC, Intel Xeon).", "r²SCAN+rVV10 single point of a bare slab, 2 runs (168 atoms): 58 to 79 s each on 16 vCPUs (AMD EPYC, Intel Xeon).", "r²SCAN+rVV10 single point of a bare film in the DFT code, 2 runs (80 atoms): 76 to 304 s each on 16 vCPUs (AMD EPYC, Intel Xeon).", "r²SCAN+rVV10 single point of a joined cell, 2 runs (248 atoms): 169 to 296 s each on 32 vCPUs (AMD EPYC, Intel Xeon).", "r²SCAN+rVV10 single point of a crystal (28 atoms): 13 s on 16 vCPUs (Intel Xeon).", "HSE06 single point of a crystal (28 atoms): 31 s on 16 vCPUs (AMD EPYC).", "search of a film's placings with PET-MAD (248 atoms): 245 s on 16 vCPUs (AMD EPYC).", "r²SCAN+rVV10 relaxation of a joined cell (248 atoms): 516 s on 32 vCPUs (Intel Xeon).", "r²SCAN+rVV10 relaxation of a bare slab, 2 runs (168 atoms): 160 to 1,001 s each on 16 vCPUs (Intel Xeon).", "r²SCAN+rVV10 relaxation of a bare film in the DFT code, 2 runs (80 atoms): 234 to 305 s each on 16 vCPUs (AMD EPYC)."]}